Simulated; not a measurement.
{"material": "amorphous Hf₀.₆La₀.₄O₁.₁N₀.₄₇ on GaN", "family": "amorphous insulators on GaN and silicon carbide", "design": {"channel": "GaN", "host": "Hf", "guest": "La", "share": 0.4, "nitrogen": 0.3}, "what": "one periodic stack of amorphous Hf₀.₆La₀.₄O₁.₁N₀.₄₇ and GaN(0001), with two interfaces", "formula": "Ga120Hf24La16H18N142O48", "method": "Quenched from the melt with the learned potential PET-MAD, and partly relaxed in r²SCAN with the channel's inner planes held. The barriers use this stack's line-up, HSE06 edges for the channel, and dielectric-dependent PBE0 edges for the vibrating glass. The channel is two mirrored halves, whose backs are capped with hydrogen and face each other across a gap.", "check_against_measurements": {"summary": "Barriers for holes were compared with 18 photoemission values from three groups, mostly of simple oxides on GaN. A change of insulator within one group's values was 0.63 eV off, against 1.03 eV for predicting no change, but among the metal oxides alone it was hardly better than predicting no change. Barriers for electrons failed the same check (1.6 eV off, no better than no change), and oxynitrides, the interface's own dipole and the other properties are unchecked.", "properties": {"barrier for holes": {"bar": "missed, with an error in a change of 0.63 eV, where 0.5 was allowed and predicting no change gives 1.03", "least_change_taken_as_resolved": "0.65 eV"}}, "failed": {"barrier for electrons": "an error in a change of 1.63 eV, against a bar of 0.50 and 1.60 for predicting no change"}}, "known_limit": "Against 12 measured cases on GaN and SiC, ten of this method's conduction edges were within about 0.8 eV, as often high as low. MgO's was about 3 eV too low, and that of an oxide of Al and Ti 1.5 eV too high. So a change in the barrier for electrons between insulators was no better than predicting none.", "caveats": ["By our own rule, a cell is partly crystallised if its cations' strongest Bragg peak is over half a perfect crystal's. Glassy ones have 0.15 to 0.4 of it, and some lie between.", "The hybrid's gaps of these glasses can miss those of real films by about 2 eV either way. Silica's is 9.9 eV against a measured 8.9 (Afanas'ev and Stesmans, 2000), and MgO's barriers on GaN are 2.3 eV for holes and 0.1 for electrons, against a measured 1.2 and 2.8 (Supardan and colleagues, 2019)."], "against_photoemission": "This very pair wasn't compared. In the check's HfO₂ on GaN, the barrier for holes is 0.31 eV above the median of 2 series of measurements (whose values span 1.3 eV). Nitrogen moves the valence edge, and this design may miss by another amount.", "quench_ps": 13.8, "partly_crystallised": false, "strongest_bragg_peak_of_the_cations": 0.258, "barriers_ev": {"electrons": 1.639, "holes": -0.741}, "r2scan_gap_at_one_k_point_ev": 0.922, "largest_force_left_ev_angstrom": 0.051, "structure_from_learned_potential": {"lattice_angstrom": [[9.567, 5.524, 0.0], [-9.567, 5.524, 0.0], [0.0, 0.0, 45.987]], "sites_fractional": [["Ga", 0.0009, 0.4967, 0.6077], ["Ga", 0.1706, 0.837, 0.6095], ["Ga", 0.9992, 0.0001, 0.6137], ["Ga", 0.1674, 0.3328, 0.6083], ["Ga", 0.3332, 0.6679, 0.6088], ["Ga", 0.3364, 0.1674, 0.6086], ["Ga", 0.5007, 0.4987, 0.6104], ["Ga", 0.6741, 0.8347, 0.6136], ["Ga", 0.5035, 0.0016, 0.6086], ["Ga", 0.6678, 0.335, 0.6125], ["Ga", 0.8377, 0.6692, 0.601], ["Ga", 0.8324, 0.1614, 0.6122], ["N", 0.1666, 0.6667, 0.5953], ["N", 0.3375, 0.0017, 0.5951], ["N", 0.1668, 0.165, 0.5965], ["N", 0.3349, 0.5008, 0.5961], ["N", 0.5047, 0.8331, 0.5972], ["N", 0.5026, 0.3351, 0.5963], ["N", 0.6677, 0.6667, 0.5966], ["N", 0.8348, 0.9981, 0.5968], ["N", 0.6699, 0.1693, 0.5966], ["N", 0.8348, 0.4997, 0.5956], ["N", 0.0037, 0.8382, 0.5959], ["N", 0.9986, 0.3286, 0.5958], ["Ga", 0.167, 0.6669, 0.5531], ["Ga", 0.3344, 0.0005, 0.553], ["Ga", 0.1661, 0.1658, 0.5538], ["Ga", 0.3334, 0.5, 0.5534], ["Ga", 0.5013, 0.8336, 0.554], ["Ga", 0.5008, 0.3336, 0.5538], ["Ga", 0.6644, 0.6672, 0.553], ["Ga", 0.8336, 0.9998, 0.5546], ["Ga", 0.6678, 0.1674, 0.5541], ["Ga", 0.8329, 0.4975, 0.5525], ["Ga", 0.0029, 0.837, 0.5528], ["Ga", 0.9993, 0.3315, 0.5534], ["N", 0.0, 0.5, 0.5397], ["N", 0.1667, 0.8333, 0.5397], ["N", 0.0, 0.0, 0.5397], ["N", 0.1667, 0.3333, 0.5397], ["N", 0.3333, 0.6667, 0.5397], ["N", 0.3333, 0.1667, 0.5397], ["N", 0.5, 0.5, 0.5397], ["N", 0.6667, 0.8333, 0.5397], ["N", 0.5, 0.0, 0.5397], ["N", 0.6667, 0.3333, 0.5397], ["N", 0.8333, 0.6667, 0.5397], ["N", 0.8333, 0.1667, 0.5397], ["Ga", 0.0, 0.5, 0.4972], ["Ga", 0.1667, 0.8333, 0.4972], ["Ga", 0.0, 0.0, 0.4972], ["Ga", 0.1667, 0.3333, 0.4972], ["Ga", 0.3333, 0.6667, 0.4972], ["Ga", 0.3333, 0.1667, 0.4972], ["Ga", 0.5, 0.5, 0.4972], ["Ga", 0.6667, 0.8333, 0.4972], ["Ga", 0.5, 0.0, 0.4972], ["Ga", 0.6667, 0.3333, 0.4972], ["Ga", 0.8333, 0.6667, 0.4972], ["Ga", 0.8333, 0.1667, 0.4972], ["N", 0.1667, 0.6667, 0.4832], ["N", 0.3333, 1.0, 0.4832], ["N", 0.1667, 0.1667, 0.4832], ["N", 0.3333, 0.5, 0.4832], ["N", 0.5, 0.8333, 0.4832], ["N", 0.5, 0.3333, 0.4832], ["N", 0.6667, 0.6667, 0.4832], ["N", 0.8333, 1.0, 0.4832], ["N", 0.6667, 0.1667, 0.4832], ["N", 0.8333, 0.5, 0.4832], ["N", 0.0, 0.8333, 0.4832], ["N", 1.0, 0.3333, 0.4832], ["Ga", 0.1667, 0.6667, 0.4407], ["Ga", 0.3333, 1.0, 0.4407], ["Ga", 0.1667, 0.1667, 0.4407], ["Ga", 0.3333, 0.5, 0.4407], ["Ga", 0.5, 0.8333, 0.4407], ["Ga", 0.5, 0.3333, 0.4407], ["Ga", 0.6667, 0.6667, 0.4407], ["Ga", 0.8333, 1.0, 0.4407], ["Ga", 0.6667, 0.1667, 0.4407], ["Ga", 0.8333, 0.5, 0.4407], ["Ga", 0.0, 0.8333, 0.4407], ["Ga", 1.0, 0.3333, 0.4407], ["N", 0.0, 0.5, 0.4268], ["N", 0.1667, 0.8333, 0.4268], ["N", 0.0, 0.0, 0.4268], ["N", 0.1667, 0.3333, 0.4268], ["N", 0.3333, 0.6667, 0.4268], ["N", 0.3333, 0.1667, 0.4268], ["N", 0.5, 0.5, 0.4268], ["N", 0.6667, 0.8333, 0.4268], ["N", 0.5, 0.0, 0.4268], ["N", 0.6667, 0.3333, 0.4268], ["N", 0.8333, 0.6667, 0.4268], ["N", 0.8333, 0.1667, 0.4268], ["Ga", 0.0, 0.5, 0.3842], ["Ga", 0.1667, 0.8333, 0.3842], ["Ga", 0.0, 0.0, 0.3842], ["Ga", 0.1667, 0.3333, 0.3842], ["Ga", 0.3333, 0.6667, 0.3842], ["Ga", 0.3333, 0.1667, 0.3842], ["Ga", 0.5, 0.5, 0.3842], ["Ga", 0.6667, 0.8333, 0.3842], ["Ga", 0.5, 0.0, 0.3842], ["Ga", 0.6667, 0.3333, 0.3842], ["Ga", 0.8333, 0.6667, 0.3842], ["Ga", 0.8333, 0.1667, 0.3842], ["N", 0.1667, 0.6667, 0.3703], ["N", 0.3333, 1.0, 0.3703], ["N", 0.1667, 0.1667, 0.3703], ["N", 0.3333, 0.5, 0.3703], ["N", 0.5, 0.8333, 0.3703], ["N", 0.5, 0.3333, 0.3703], ["N", 0.6667, 0.6667, 0.3703], ["N", 0.8333, 1.0, 0.3703], ["N", 0.6667, 0.1667, 0.3703], ["N", 0.8333, 0.5, 0.3703], ["N", 0.0, 0.8333, 0.3703], ["N", 1.0, 0.3333, 0.3703], ["H", 0.3333, 1.0, 0.3481], ["H", 0.1667, 0.1667, 0.3481], ["H", 0.3333, 0.5, 0.3481], ["H", 0.5, 0.8333, 0.3481], ["H", 0.6667, 0.6667, 0.3481], ["H", 0.6667, 0.1667, 0.3481], ["H", 0.8333, 0.5, 0.3481], ["H", 0.0, 0.8333, 0.3481], ["H", 1.0, 0.3333, 0.3481], ["Ga", 0.003, 0.5187, 0.0021], ["Ga", 0.155, 0.8216, 0.0028], ["Ga", 0.9965, 0.9996, 0.9974], ["Ga", 0.167, 0.3359, 0.0072], ["Ga", 0.3284, 0.6627, 0.9982], ["Ga", 0.3346, 0.1653, 0.9977], ["Ga", 0.5027, 0.5013, 0.9991], ["Ga", 0.6667, 0.8319, 0.0067], ["Ga", 0.5058, 0.9915, 0.9999], ["Ga", 0.6572, 0.3228, 0.9971], ["Ga", 0.8546, 0.6664, 0.0001], ["Ga", 0.8335, 0.1765, 0.0003], ["N", 0.1738, 0.6685, 0.0173], ["N", 0.3312, 0.9943, 0.0117], ["N", 0.165, 0.1655, 0.0122], ["N", 0.3362, 0.5011, 0.0142], ["N", 0.4958, 0.8214, 0.0153], ["N", 0.4963, 0.3321, 0.0131], ["N", 0.6782, 0.6674, 0.0118], ["N", 0.833, 0.0046, 0.0129], ["N", 0.6645, 0.1646, 0.0149], ["N", 0.8227, 0.4887, 0.0145], ["N", 0.0002, 0.842, 0.0156], ["N", 0.0034, 0.3446, 0.014], ["Ga", 0.1682, 0.6668, 0.0583], ["Ga", 0.3335, 0.9996, 0.0556], ["Ga", 0.1671, 0.1645, 0.0564], ["Ga", 0.3355, 0.5025, 0.057], ["Ga", 0.4977, 0.8321, 0.0575], ["Ga", 0.5002, 0.3328, 0.0557], ["Ga", 0.6684, 0.665, 0.0565], ["Ga", 0.8351, 0.0022, 0.0567], ["Ga", 0.6662, 0.1673, 0.0565], ["Ga", 0.8307, 0.4973, 0.0567], ["Ga", 0.9998, 0.8345, 0.0574], ["Ga", 0.9991, 0.3351, 0.0573], ["N", 0.0, 0.5, 0.0704], ["N", 0.1667, 0.8333, 0.0704], ["N", 0.0, 0.0, 0.0704], ["N", 0.1667, 0.3333, 0.0704], ["N", 0.3333, 0.6667, 0.0704], ["N", 0.3333, 0.1667, 0.0704], ["N", 0.5, 0.5, 0.0704], ["N", 0.6667, 0.8333, 0.0704], ["N", 0.5, 0.0, 0.0704], ["N", 0.6667, 0.3333, 0.0704], ["N", 0.8333, 0.6667, 0.0704], ["N", 0.8333, 0.1667, 0.0704], ["Ga", 0.0, 0.5, 0.113], ["Ga", 0.1667, 0.8333, 0.113], ["Ga", 0.0, 0.0, 0.113], ["Ga", 0.1667, 0.3333, 0.113], ["Ga", 0.3333, 0.6667, 0.113], ["Ga", 0.3333, 0.1667, 0.113], ["Ga", 0.5, 0.5, 0.113], ["Ga", 0.6667, 0.8333, 0.113], ["Ga", 0.5, 0.0, 0.113], ["Ga", 0.6667, 0.3333, 0.113], ["Ga", 0.8333, 0.6667, 0.113], ["Ga", 0.8333, 0.1667, 0.113], ["N", 0.1667, 0.6667, 0.1269], ["N", 0.3333, 1.0, 0.1269], ["N", 0.1667, 0.1667, 0.1269], ["N", 0.3333, 0.5, 0.1269], ["N", 0.5, 0.8333, 0.1269], ["N", 0.5, 0.3333, 0.1269], ["N", 0.6667, 0.6667, 0.1269], ["N", 0.8333, 1.0, 0.1269], ["N", 0.6667, 0.1667, 0.1269], ["N", 0.8333, 0.5, 0.1269], ["N", 0.0, 0.8333, 0.1269], ["N", 1.0, 0.3333, 0.1269], ["Ga", 0.1667, 0.6667, 0.1694], ["Ga", 0.3333, 1.0, 0.1694], ["Ga", 0.1667, 0.1667, 0.1694], ["Ga", 0.3333, 0.5, 0.1694], ["Ga", 0.5, 0.8333, 0.1694], ["Ga", 0.5, 0.3333, 0.1694], ["Ga", 0.6667, 0.6667, 0.1694], ["Ga", 0.8333, 1.0, 0.1694], ["Ga", 0.6667, 0.1667, 0.1694], ["Ga", 0.8333, 0.5, 0.1694], ["Ga", 0.0, 0.8333, 0.1694], ["Ga", 1.0, 0.3333, 0.1694], ["N", 0.0, 0.5, 0.1833], ["N", 0.1667, 0.8333, 0.1833], ["N", 0.0, 0.0, 0.1833], ["N", 0.1667, 0.3333, 0.1833], ["N", 0.3333, 0.6667, 0.1833], ["N", 0.3333, 0.1667, 0.1833], ["N", 0.5, 0.5, 0.1833], ["N", 0.6667, 0.8333, 0.1833], ["N", 0.5, 0.0, 0.1833], ["N", 0.6667, 0.3333, 0.1833], ["N", 0.8333, 0.6667, 0.1833], ["N", 0.8333, 0.1667, 0.1833], ["Ga", 0.0, 0.5, 0.2259], ["Ga", 0.1667, 0.8333, 0.2259], ["Ga", 0.0, 0.0, 0.2259], ["Ga", 0.1667, 0.3333, 0.2259], ["Ga", 0.3333, 0.6667, 0.2259], ["Ga", 0.3333, 0.1667, 0.2259], ["Ga", 0.5, 0.5, 0.2259], ["Ga", 0.6667, 0.8333, 0.2259], ["Ga", 0.5, 0.0, 0.2259], ["Ga", 0.6667, 0.3333, 0.2259], ["Ga", 0.8333, 0.6667, 0.2259], ["Ga", 0.8333, 0.1667, 0.2259], ["N", 0.1667, 0.6667, 0.2398], ["N", 0.3333, 1.0, 0.2398], ["N", 0.1667, 0.1667, 0.2398], ["N", 0.3333, 0.5, 0.2398], ["N", 0.5, 0.8333, 0.2398], ["N", 0.5, 0.3333, 0.2398], ["N", 0.6667, 0.6667, 0.2398], ["N", 0.8333, 1.0, 0.2398], ["N", 0.6667, 0.1667, 0.2398], ["N", 0.8333, 0.5, 0.2398], ["N", 0.0, 0.8333, 0.2398], ["N", 1.0, 0.3333, 0.2398], ["H", 0.3333, 1.0, 0.262], ["H", 0.1667, 0.1667, 0.262], ["H", 0.3333, 0.5, 0.262], ["H", 0.5, 0.8333, 0.262], ["H", 0.6667, 0.6667, 0.262], ["H", 0.6667, 0.1667, 0.262], ["H", 0.8333, 0.5, 0.262], ["H", 0.0, 0.8333, 0.262], ["H", 1.0, 0.3333, 0.262], ["O", 0.188, 0.8287, 0.8232], ["La", 0.0998, 0.8493, 0.7307], ["La", 0.7641, 0.0146, 0.9337], ["La", 0.2807, 0.492, 0.8627], ["Hf", 0.8397, 0.9826, 0.683], ["Hf", 0.5988, 0.4712, 0.7509], ["N", 0.0079, 0.6687, 0.9729], ["Hf", 0.3953, 0.5664, 0.7828], ["O", 0.4109, 0.1821, 0.8959], ["O", 0.1758, 0.2376, 0.8735], ["O", 0.4515, 0.9304, 0.8561], ["Hf", 0.3536, 0.5146, 0.6744], ["La", 0.7022, 0.6591, 0.8171], ["O", 0.9247, 0.9836, 0.8966], ["O", 0.2683, 0.9083, 0.9286], ["N", 0.8301, 0.1602, 0.6537], ["N", 0.6352, 0.2968, 0.9564], ["O", 0.1665, 0.9709, 0.8731], ["N", 0.6519, 0.9575, 0.7052], ["O", 0.9838, 0.9866, 0.9578], ["Hf", 0.2776, 0.6631, 0.7319], ["O", 0.497, 0.5273, 0.9601], ["N", 0.6058, 0.6493, 0.7715], ["N", 0.8526, 0.8788, 0.723], ["O", 0.1669, 0.0865, 0.8227], ["N", 0.0006, 0.0094, 0.6544], ["N", 0.4413, 0.6757, 0.7031], ["O", 0.9197, 0.246, 0.8953], ["N", 0.4683, 0.7058, 0.8245], ["O", 0.2183, 0.0505, 0.7015], ["Hf", 0.5553, 0.816, 0.86], ["O", 0.284, 0.8185, 0.7011], ["O", 0.6165, 0.5982, 0.7159], ["Hf", 0.156, 0.7068, 0.9411], ["O", 0.8752, 0.2143, 0.9617], ["O", 0.9784, 0.6485, 0.697], ["Hf", 0.9154, 0.5313, 0.8654], ["O", 0.114, 0.6704, 0.7515], ["N", 0.3824, 0.3821, 0.7608], ["N", 0.0396, 0.6057, 0.9063], ["O", 0.7473, 0.4651, 0.8957], ["O", 0.801, 0.3671, 0.8386], ["O", 0.4023, 0.7156, 0.8917], ["Hf", 0.5225, 0.8402, 0.6734], ["O", 0.1012, 0.5469, 0.8499], ["La", 0.575, 0.0631, 0.7435], ["La", 0.9032, 0.4658, 0.7389], ["O", 0.6413, 0.1276, 0.9111], ["N", 0.1844, 0.8427, 0.6495], ["La", 0.7245, 0.5588, 0.6782], ["O", 0.1553, 0.5075, 0.6971], ["O", 0.8423, 0.296, 0.7026], ["N", 0.752, 0.5073, 0.7835], ["O", 0.3781, 0.4706, 0.9078], ["O", 0.8314, 0.285, 0.7802], ["O", 0.5514, 0.2537, 0.7646], ["Hf", 0.9576, 0.1382, 0.8682], ["O", 0.0282, 0.8693, 0.778], ["O", 0.5012, 0.5116, 0.6507], ["Hf", 0.6766, 0.1975, 0.6739], ["O", 0.6109, 0.0812, 0.8083], ["La", 0.6087, 0.1672, 0.8625], ["Hf", 0.1726, 0.1626, 0.6731], ["N", 0.9161, 0.7033, 0.8512], ["Hf", 0.7844, 0.0608, 0.8092], ["Hf", 0.2039, 0.3235, 0.7374], ["La", 0.2261, 0.7991, 0.8724], ["Hf", 0.6776, 0.316, 0.7999], ["Hf", 0.0367, 0.8809, 0.8221], ["O", 0.3404, 0.162, 0.9572], ["O", 0.7354, 0.0145, 0.8553], ["Hf", 0.4894, 0.0878, 0.9394], ["O", 0.1742, 0.34, 0.6503], ["N", 0.1984, 0.4812, 0.758], ["Hf", 0.3347, 0.0034, 0.6743], ["O", 0.3408, 0.9766, 0.7615], ["O", 0.5065, 0.0053, 0.6508], ["La", 0.8516, 0.3683, 0.93], ["O", 0.0314, 0.1915, 0.7004], ["O", 0.3287, 0.1562, 0.6494], ["N", 0.4756, 0.2411, 0.83], ["N", 0.5509, 0.9758, 0.9614], ["La", 0.0484, 0.4288, 0.8034], ["O", 0.6488, 0.6989, 0.8677], ["O", 0.7067, 0.4325, 0.719], ["La", 0.1583, 0.0574, 0.9225], ["Hf", 0.2994, 0.1641, 0.8565], ["La", 0.3192, 0.1597, 0.7817], ["Hf", 0.9144, 0.9623, 0.7637], ["La", 0.8186, 0.7395, 0.8974], ["O", 0.3078, 0.349, 0.6995], ["Hf", 0.4416, 0.6424, 0.9312], ["O", 0.2583, 0.436, 0.8154], ["O", 0.9595, 0.2151, 0.8275], ["O", 0.0928, 0.145, 0.76], ["La", 0.5276, 0.391, 0.9237], ["O", 0.5079, 0.1206, 0.7008], ["O", 0.3266, 0.6658, 0.6501], ["Hf", 0.9943, 0.324, 0.6742], ["O", 0.0101, 0.4893, 0.6482], ["N", 0.2883, 0.6421, 0.9578], ["N", 0.4391, 0.7597, 0.7598], ["N", 0.8575, 0.9147, 0.8118], ["Hf", 0.6157, 0.7671, 0.7331], ["N", 0.6787, 0.3525, 0.6526], ["O", 0.6513, 0.7713, 0.9277], ["Hf", 0.1329, 0.6681, 0.671], ["N", 0.6824, 0.8327, 0.6549], ["O", 0.7505, 0.9981, 0.7668], ["La", 0.3877, 0.869, 0.8012]]}, "structure_after_r2scan": {"lattice_angstrom": [[9.567, 5.524, 0.0], [-9.567, 5.524, 0.0], [0.0, 0.0, 45.987]], "sites_fractional": [["Ga", 0.0004, 0.4972, 0.6077], ["Ga", 0.1694, 0.8366, 0.6096], ["Ga", 0.9971, 0.0004, 0.6138], ["Ga", 0.1662, 0.3335, 0.6087], ["Ga", 0.3319, 0.6679, 0.6093], ["Ga", 0.3344, 0.167, 0.6088], ["Ga", 0.4985, 0.4989, 0.6109], ["Ga", 0.6724, 0.8355, 0.6141], ["Ga", 0.5019, 0.0022, 0.6089], ["Ga", 0.6662, 0.3361, 0.6123], ["Ga", 0.8363, 0.6689, 0.6013], ["Ga", 0.8308, 0.1624, 0.6122], ["N", 0.1662, 0.6668, 0.5951], ["N", 0.3365, 0.0024, 0.595], ["N", 0.1657, 0.1657, 0.5965], ["N", 0.3337, 0.5014, 0.5961], ["N", 0.503, 0.8337, 0.5972], ["N", 0.5002, 0.3354, 0.5962], ["N", 0.6663, 0.6667, 0.5967], ["N", 0.8328, 0.9984, 0.5967], ["N", 0.668, 0.1697, 0.5963], ["N", 0.8346, 0.5002, 0.5952], ["N", 0.0022, 0.8382, 0.5959], ["N", 0.9981, 0.3293, 0.5956], ["Ga", 0.1671, 0.667, 0.5533], ["Ga", 0.3345, 0.0008, 0.5533], ["Ga", 0.1659, 0.166, 0.5542], ["Ga", 0.3331, 0.5, 0.5538], ["Ga", 0.5012, 0.8338, 0.5544], ["Ga", 0.5003, 0.3336, 0.5541], ["Ga", 0.6641, 0.6673, 0.5535], ["Ga", 0.8333, 1.0, 0.5548], ["Ga", 0.6675, 0.1672, 0.5543], ["Ga", 0.833, 0.4977, 0.5527], ["Ga", 0.0027, 0.8371, 0.5531], ["Ga", 0.9992, 0.3314, 0.5536], ["N", 0.0, 0.5, 0.5397], ["N", 0.1667, 0.8333, 0.5397], ["N", 0.0, 0.0, 0.5397], ["N", 0.1667, 0.3333, 0.5397], ["N", 0.3333, 0.6667, 0.5397], ["N", 0.3333, 0.1667, 0.5397], ["N", 0.5, 0.5, 0.5397], ["N", 0.6667, 0.8333, 0.5397], ["N", 0.5, 0.0, 0.5397], ["N", 0.6667, 0.3333, 0.5397], ["N", 0.8333, 0.6667, 0.5397], ["N", 0.8333, 0.1667, 0.5397], ["Ga", 0.0, 0.5, 0.4972], ["Ga", 0.1667, 0.8333, 0.4972], ["Ga", 0.0, 0.0, 0.4972], ["Ga", 0.1667, 0.3333, 0.4972], ["Ga", 0.3333, 0.6667, 0.4972], ["Ga", 0.3333, 0.1667, 0.4972], ["Ga", 0.5, 0.5, 0.4972], ["Ga", 0.6667, 0.8333, 0.4972], ["Ga", 0.5, 0.0, 0.4972], ["Ga", 0.6667, 0.3333, 0.4972], ["Ga", 0.8333, 0.6667, 0.4972], ["Ga", 0.8333, 0.1667, 0.4972], ["N", 0.1667, 0.6667, 0.4832], ["N", 0.3333, 1.0, 0.4832], ["N", 0.1667, 0.1667, 0.4832], ["N", 0.3333, 0.5, 0.4832], ["N", 0.5, 0.8333, 0.4832], ["N", 0.5, 0.3333, 0.4832], ["N", 0.6667, 0.6667, 0.4832], ["N", 0.8333, 1.0, 0.4832], ["N", 0.6667, 0.1667, 0.4832], ["N", 0.8333, 0.5, 0.4832], ["N", 0.0, 0.8333, 0.4832], ["N", 1.0, 0.3333, 0.4832], ["Ga", 0.1667, 0.6667, 0.4407], ["Ga", 0.3333, 1.0, 0.4407], ["Ga", 0.1667, 0.1667, 0.4407], ["Ga", 0.3333, 0.5, 0.4407], ["Ga", 0.5, 0.8333, 0.4407], ["Ga", 0.5, 0.3333, 0.4407], ["Ga", 0.6667, 0.6667, 0.4407], ["Ga", 0.8333, 1.0, 0.4407], ["Ga", 0.6667, 0.1667, 0.4407], ["Ga", 0.8333, 0.5, 0.4407], ["Ga", 0.0, 0.8333, 0.4407], ["Ga", 1.0, 0.3333, 0.4407], ["N", 0.0, 0.5, 0.4268], ["N", 0.1667, 0.8333, 0.4268], ["N", 0.0, 0.0, 0.4268], ["N", 0.1667, 0.3333, 0.4268], ["N", 0.3333, 0.6667, 0.4268], ["N", 0.3333, 0.1667, 0.4268], ["N", 0.5, 0.5, 0.4268], ["N", 0.6667, 0.8333, 0.4268], ["N", 0.5, 0.0, 0.4268], ["N", 0.6667, 0.3333, 0.4268], ["N", 0.8333, 0.6667, 0.4268], ["N", 0.8333, 0.1667, 0.4268], ["Ga", 0.0, 0.5, 0.3842], ["Ga", 0.1667, 0.8333, 0.3842], ["Ga", 0.0, 0.0, 0.3842], ["Ga", 0.1667, 0.3333, 0.3842], ["Ga", 0.3333, 0.6667, 0.3842], ["Ga", 0.3333, 0.1667, 0.3842], ["Ga", 0.5, 0.5, 0.3842], ["Ga", 0.6667, 0.8333, 0.3842], ["Ga", 0.5, 0.0, 0.3842], ["Ga", 0.6667, 0.3333, 0.3842], ["Ga", 0.8333, 0.6667, 0.3842], ["Ga", 0.8333, 0.1667, 0.3842], ["N", 0.1667, 0.6667, 0.3703], ["N", 0.3333, 1.0, 0.3703], ["N", 0.1667, 0.1667, 0.3703], ["N", 0.3333, 0.5, 0.3703], ["N", 0.5, 0.8333, 0.3703], ["N", 0.5, 0.3333, 0.3703], ["N", 0.6667, 0.6667, 0.3703], ["N", 0.8333, 1.0, 0.3703], ["N", 0.6667, 0.1667, 0.3703], ["N", 0.8333, 0.5, 0.3703], ["N", 0.0, 0.8333, 0.3703], ["N", 1.0, 0.3333, 0.3703], ["H", 0.3333, 1.0, 0.3481], ["H", 0.1667, 0.1667, 0.3481], ["H", 0.3333, 0.5, 0.3481], ["H", 0.5, 0.8333, 0.3481], ["H", 0.6667, 0.6667, 0.3481], ["H", 0.6667, 0.1667, 0.3481], ["H", 0.8333, 0.5, 0.3481], ["H", 0.0, 0.8333, 0.3481], ["H", 1.0, 0.3333, 0.3481], ["Ga", 0.0031, 0.5193, 0.0017], ["Ga", 0.1544, 0.8218, 0.0024], ["Ga", 0.9955, 0.9982, 0.9973], ["Ga", 0.1668, 0.3372, 0.0062], ["Ga", 0.3271, 0.6621, 0.9982], ["Ga", 0.3339, 0.1655, 0.9977], ["Ga", 0.5014, 0.4996, 0.999], ["Ga", 0.6657, 0.8309, 0.0057], ["Ga", 0.5042, 0.9914, 0.9994], ["Ga", 0.6566, 0.3229, 0.9964], ["Ga", 0.8542, 0.6662, 0.9992], ["Ga", 0.8336, 0.1764, 0.9997], ["N", 0.1732, 0.6691, 0.0173], ["N", 0.3303, 0.9946, 0.012], ["N", 0.1642, 0.1662, 0.0123], ["N", 0.3361, 0.5012, 0.0144], ["N", 0.4958, 0.8218, 0.0152], ["N", 0.496, 0.3316, 0.0133], ["N", 0.6772, 0.6668, 0.0118], ["N", 0.8321, 0.0039, 0.0129], ["N", 0.6646, 0.1644, 0.0146], ["N", 0.823, 0.4893, 0.0145], ["N", 0.9994, 0.8406, 0.0156], ["N", 0.0027, 0.3446, 0.0139], ["Ga", 0.168, 0.6669, 0.0581], ["Ga", 0.3332, 0.9993, 0.0553], ["Ga", 0.167, 0.1649, 0.0561], ["Ga", 0.3353, 0.5022, 0.0568], ["Ga", 0.4977, 0.832, 0.0571], ["Ga", 0.5002, 0.3328, 0.0555], ["Ga", 0.6686, 0.6652, 0.056], ["Ga", 0.8345, 0.0019, 0.0563], ["Ga", 0.6662, 0.1673, 0.0561], ["Ga", 0.8305, 0.4973, 0.0564], ["Ga", 0.9996, 0.8342, 0.0571], ["Ga", 0.9991, 0.3352, 0.0569], ["N", 0.0, 0.5, 0.0704], ["N", 0.1667, 0.8333, 0.0704], ["N", 0.0, 0.0, 0.0704], ["N", 0.1667, 0.3333, 0.0704], ["N", 0.3333, 0.6667, 0.0704], ["N", 0.3333, 0.1667, 0.0704], ["N", 0.5, 0.5, 0.0704], ["N", 0.6667, 0.8333, 0.0704], ["N", 0.5, 0.0, 0.0704], ["N", 0.6667, 0.3333, 0.0704], ["N", 0.8333, 0.6667, 0.0704], ["N", 0.8333, 0.1667, 0.0704], ["Ga", 0.0, 0.5, 0.113], ["Ga", 0.1667, 0.8333, 0.113], ["Ga", 0.0, 0.0, 0.113], ["Ga", 0.1667, 0.3333, 0.113], ["Ga", 0.3333, 0.6667, 0.113], ["Ga", 0.3333, 0.1667, 0.113], ["Ga", 0.5, 0.5, 0.113], ["Ga", 0.6667, 0.8333, 0.113], ["Ga", 0.5, 0.0, 0.113], ["Ga", 0.6667, 0.3333, 0.113], ["Ga", 0.8333, 0.6667, 0.113], ["Ga", 0.8333, 0.1667, 0.113], ["N", 0.1667, 0.6667, 0.1269], ["N", 0.3333, 1.0, 0.1269], ["N", 0.1667, 0.1667, 0.1269], ["N", 0.3333, 0.5, 0.1269], ["N", 0.5, 0.8333, 0.1269], ["N", 0.5, 0.3333, 0.1269], ["N", 0.6667, 0.6667, 0.1269], ["N", 0.8333, 1.0, 0.1269], ["N", 0.6667, 0.1667, 0.1269], ["N", 0.8333, 0.5, 0.1269], ["N", 0.0, 0.8333, 0.1269], ["N", 1.0, 0.3333, 0.1269], ["Ga", 0.1667, 0.6667, 0.1694], ["Ga", 0.3333, 1.0, 0.1694], ["Ga", 0.1667, 0.1667, 0.1694], ["Ga", 0.3333, 0.5, 0.1694], ["Ga", 0.5, 0.8333, 0.1694], ["Ga", 0.5, 0.3333, 0.1694], ["Ga", 0.6667, 0.6667, 0.1694], ["Ga", 0.8333, 1.0, 0.1694], ["Ga", 0.6667, 0.1667, 0.1694], ["Ga", 0.8333, 0.5, 0.1694], ["Ga", 0.0, 0.8333, 0.1694], ["Ga", 1.0, 0.3333, 0.1694], ["N", 0.0, 0.5, 0.1833], ["N", 0.1667, 0.8333, 0.1833], ["N", 0.0, 0.0, 0.1833], ["N", 0.1667, 0.3333, 0.1833], ["N", 0.3333, 0.6667, 0.1833], ["N", 0.3333, 0.1667, 0.1833], ["N", 0.5, 0.5, 0.1833], ["N", 0.6667, 0.8333, 0.1833], ["N", 0.5, 0.0, 0.1833], ["N", 0.6667, 0.3333, 0.1833], ["N", 0.8333, 0.6667, 0.1833], ["N", 0.8333, 0.1667, 0.1833], ["Ga", 0.0, 0.5, 0.2259], ["Ga", 0.1667, 0.8333, 0.2259], ["Ga", 0.0, 0.0, 0.2259], ["Ga", 0.1667, 0.3333, 0.2259], ["Ga", 0.3333, 0.6667, 0.2259], ["Ga", 0.3333, 0.1667, 0.2259], ["Ga", 0.5, 0.5, 0.2259], ["Ga", 0.6667, 0.8333, 0.2259], ["Ga", 0.5, 0.0, 0.2259], ["Ga", 0.6667, 0.3333, 0.2259], ["Ga", 0.8333, 0.6667, 0.2259], ["Ga", 0.8333, 0.1667, 0.2259], ["N", 0.1667, 0.6667, 0.2398], ["N", 0.3333, 1.0, 0.2398], ["N", 0.1667, 0.1667, 0.2398], ["N", 0.3333, 0.5, 0.2398], ["N", 0.5, 0.8333, 0.2398], ["N", 0.5, 0.3333, 0.2398], ["N", 0.6667, 0.6667, 0.2398], ["N", 0.8333, 1.0, 0.2398], ["N", 0.6667, 0.1667, 0.2398], ["N", 0.8333, 0.5, 0.2398], ["N", 0.0, 0.8333, 0.2398], ["N", 1.0, 0.3333, 0.2398], ["H", 0.3333, 1.0, 0.262], ["H", 0.1667, 0.1667, 0.262], ["H", 0.3333, 0.5, 0.262], ["H", 0.5, 0.8333, 0.262], ["H", 0.6667, 0.6667, 0.262], ["H", 0.6667, 0.1667, 0.262], ["H", 0.8333, 0.5, 0.262], ["H", 0.0, 0.8333, 0.262], ["H", 1.0, 0.3333, 0.262], ["O", 0.191, 0.8496, 0.8241], ["La", 0.0905, 0.8485, 0.73], ["La", 0.7526, 0.009, 0.9336], ["La", 0.263, 0.4919, 0.8643], ["Hf", 0.8368, 0.9807, 0.6846], ["Hf", 0.5844, 0.4647, 0.7512], ["N", 0.0058, 0.6669, 0.9725], ["Hf", 0.3864, 0.5636, 0.7843], ["O", 0.4053, 0.1796, 0.8964], ["O", 0.1667, 0.2407, 0.8747], ["O", 0.4475, 0.9276, 0.857], ["Hf", 0.3499, 0.5167, 0.6759], ["La", 0.6885, 0.6476, 0.8183], ["O", 0.9167, 0.9975, 0.8981], ["O", 0.2621, 0.9075, 0.9284], ["N", 0.8261, 0.1658, 0.653], ["N", 0.6341, 0.2989, 0.9559], ["O", 0.1483, 0.9717, 0.8754], ["N", 0.6517, 0.9585, 0.7057], ["O", 0.9805, 0.9813, 0.958], ["Hf", 0.2693, 0.663, 0.7331], ["O", 0.4915, 0.5204, 0.9602], ["N", 0.5936, 0.6408, 0.7722], ["N", 0.8483, 0.8722, 0.7235], ["O", 0.1523, 0.0893, 0.8244], ["N", 0.9951, 0.0092, 0.6543], ["N", 0.4338, 0.6809, 0.7039], ["O", 0.9164, 0.271, 0.8897], ["N", 0.4677, 0.7035, 0.8258], ["O", 0.2139, 0.0511, 0.7013], ["Hf", 0.5471, 0.8101, 0.862], ["O", 0.2754, 0.8186, 0.7011], ["O", 0.5976, 0.5909, 0.716], ["Hf", 0.1554, 0.7063, 0.9409], ["O", 0.8761, 0.2119, 0.9612], ["O", 0.9699, 0.6488, 0.6959], ["Hf", 0.9122, 0.5267, 0.8649], ["O", 0.1055, 0.6726, 0.7515], ["N", 0.368, 0.3757, 0.7618], ["N", 0.041, 0.6069, 0.9064], ["O", 0.746, 0.4611, 0.8955], ["O", 0.7956, 0.3676, 0.8373], ["O", 0.3938, 0.7123, 0.8935], ["Hf", 0.5194, 0.8437, 0.6742], ["O", 0.0967, 0.5552, 0.8476], ["La", 0.5772, 0.0699, 0.7443], ["La", 0.8937, 0.4676, 0.7395], ["O", 0.6361, 0.1251, 0.9113], ["N", 0.1828, 0.8411, 0.6492], ["La", 0.7195, 0.5646, 0.6795], ["O", 0.1521, 0.5079, 0.6968], ["O", 0.8391, 0.2996, 0.7021], ["N", 0.7446, 0.5051, 0.7829], ["O", 0.3748, 0.4678, 0.9079], ["O", 0.8169, 0.2859, 0.7769], ["O", 0.538, 0.2532, 0.7652], ["Hf", 0.9514, 0.1446, 0.868], ["O", 0.0393, 0.889, 0.778], ["O", 0.4943, 0.5127, 0.6507], ["Hf", 0.6743, 0.2036, 0.6737], ["O", 0.6053, 0.0787, 0.8083], ["La", 0.6033, 0.1667, 0.8623], ["Hf", 0.169, 0.1632, 0.6731], ["N", 0.9147, 0.7003, 0.8515], ["Hf", 0.7661, 0.0368, 0.8108], ["Hf", 0.1946, 0.3219, 0.7382], ["La", 0.2186, 0.8059, 0.8727], ["Hf", 0.6708, 0.3147, 0.7992], ["Hf", 0.0274, 0.8825, 0.8221], ["O", 0.3385, 0.161, 0.9576], ["O", 0.7285, 0.0066, 0.8566], ["Hf", 0.4827, 0.0886, 0.9389], ["O", 0.1715, 0.3396, 0.65], ["N", 0.1861, 0.4788, 0.7584], ["Hf", 0.331, 0.0027, 0.675], ["O", 0.3425, 0.976, 0.7617], ["O", 0.5039, 0.0076, 0.6505], ["La", 0.8516, 0.3698, 0.9296], ["O", 0.0218, 0.1856, 0.6997], ["O", 0.3227, 0.1537, 0.6492], ["N", 0.4632, 0.2362, 0.8308], ["N", 0.5401, 0.9724, 0.9609], ["La", 0.0354, 0.4163, 0.8027], ["O", 0.6481, 0.6998, 0.8702], ["O", 0.6954, 0.4291, 0.7189], ["La", 0.1557, 0.0673, 0.9228], ["Hf", 0.2893, 0.1648, 0.8569], ["La", 0.3044, 0.1491, 0.7823], ["Hf", 0.9061, 0.959, 0.7637], ["La", 0.8315, 0.7522, 0.8962], ["O", 0.2978, 0.3471, 0.6998], ["Hf", 0.4371, 0.6372, 0.9318], ["O", 0.2469, 0.4342, 0.8172], ["O", 0.9432, 0.198, 0.8256], ["O", 0.0769, 0.1452, 0.7601], ["La", 0.5308, 0.396, 0.9219], ["O", 0.5048, 0.1181, 0.7004], ["O", 0.3251, 0.666, 0.65], ["Hf", 0.9906, 0.3241, 0.6745], ["O", 0.0109, 0.4907, 0.6476], ["N", 0.2823, 0.6352, 0.9583], ["N", 0.4289, 0.7525, 0.7613], ["N", 0.8443, 0.8971, 0.8117], ["Hf", 0.606, 0.7625, 0.7345], ["N", 0.6762, 0.3576, 0.6521], ["O", 0.646, 0.7684, 0.9302], ["Hf", 0.1285, 0.6677, 0.6714], ["N", 0.6781, 0.8345, 0.6551], ["O", 0.7368, 0.9851, 0.7676], ["La", 0.382, 0.8685, 0.802]]}, "definitions": "The barrier for holes is the channel's valence edge less the insulator's, and that for electrons is the insulator's conduction edge less the channel's. By our own rule, the glass's valence edge passes over one filled level for every 20 anions, which in oxides usually puts it 0.2 to 0.7 eV under the highest, and with nitrogen can put it further. Its conduction edge passes over up to as many empty levels that are spread over fewer than ten atoms.", "run_times": ["r²SCAN and HSE06 on the channel's crystal (4 atoms): 11 s on 16 vCPUs (Intel Xeon).", "melt, quench and vibrations of the glass with PET-MAD, 6 runs (98 atoms): 682 to 764 s each on 4 vCPUs (Intel Xeon).", "r²SCAN relaxation of the glass in the DFT code, 6 runs (98 atoms): 229 to 526 s each on 16 vCPUs (Intel Xeon).", "levels of the glass in the DFT code, once with HSE06 and twice with dielectric-dependent PBE0, 6 runs (98 atoms): 646 to 1,041 s each on 16 vCPUs (Intel Xeon).", "melt and quench of the insulator on the channel with PET-MAD, 10 runs (278 atoms): 1,190 to 1,556 s each on 16 vCPUs (AMD EPYC).", "r²SCAN relaxation of the stack in the DFT code, 10 runs (368 atoms): 629 to 1,324 s each on 16 vCPUs (AMD EPYC, Intel Xeon)."]}